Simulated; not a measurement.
{"formula": "CoPd3", "space_group": "I4/mmm", "property": "magnetic ground state among collinear orders", "method": {"name": "r²SCAN", "program": "dft", "known_error": "On metals of V to Ni other than oxides and halides in our tests, it told rightly whether a magnet has a net moment or is an antiferromagnet in 82 of 96, made strong magnets' net moments 14% too large on average, and gave moments to 13 of 22 that have no magnetic order. Its competing phases and elements may have used any of our builds. Put on one zero, their energies agreed within 0.13 meV per atom in nine of ten, but about one magnetic run in fifty ended in another state."}, "notes": ["The moments are spins alone, and a site's is that within a sphere whose radius is about 0.4 of its atom's shortest bond.", "A label such as Pd1 counts that element's sites, in the structure's order.", "Moments that are too large can reverse the polarisation's sign, as they do in iron.", "r²SCAN puts the magnetic metals Cr, Fe and Co too low in energy beside many of their compounds, so one that has been made can seem unstable, most of all where that element is among its competing phases.", "In our tests r²SCAN made most magnetic metals' net moments too large, a few by over half. A weak moment can be several times too large, and even a large one may not be real."], "caution": "Some of these results are doubtful; see the notes after them.", "structure": {"cell": {"a": 3.826, "c": 15.589}, "sites": [["Co", "4e", 0, 0, 0.1263], ["Pd", "4c", 0, 0.5, 0], ["Pd", "4d", 0, 0.5, 0.25], ["Pd", "4e", 0, 0, 0.3757]], "relaxed_in": "r²SCAN", "starting_structure": "a calculated one from the Alexandria database"}, "values": {"magnetic_order": "ferromagnetic", "kind_of_order_is_decided_in_this_method": true, "net_moment_μB_per_formula_unit": 3.17, "magnetisation_T": 0.65, "site_moments_μB": {"Co": 2.36, "Pd1": 0.31, "Pd2": 0.32, "Pd3": 0.32}, "spin_polarisation_at_fermi_level_percent": -62, "list_of_orders": [{"order": "parallel spins", "energy_meV_per_magnetic_atom": 0}, {"order": "spins opposed in none of the Co–Co pairs at 3.83 Å, none at 3.94 Å and all at 4.71 Å", "energy_meV_per_magnetic_atom": 11.8}, {"order": "spins opposed in none of the Co–Co pairs at 3.83 Å, all at 3.94 Å and none at 4.71 Å", "energy_meV_per_magnetic_atom": 22}, {"order": "spins opposed in none of the Co–Co pairs at 3.83 Å, all at 3.94 Å and all at 4.71 Å", "energy_meV_per_magnetic_atom": 24}, {"order": "spins opposed in all of the Co–Co pairs at 3.83 Å, none at 3.94 Å and half at 4.71 Å", "energy_meV_per_magnetic_atom": 35}]}, "measured": ["Measured on CoPd3 (phase not stated): ordered moment 1.92 μB (for Co, neutron diffraction).", "Measured on Pd3Co (phase not stated): ordered moment 2 μB (for Co, neutron diffraction).", "Measured on Pd3Co (phase not stated): saturation moment per atom 0.85 μB (extrapolated to 0 K and infinite field, magnetic induction).", "Measured on CoPd3 (alloy, Fm-3m): saturation moment per atom 0.85 μB (magnetic induction).", "Measured on CoPd3 (phase not stated): saturation moment per atom 0.84 μB."], "ground_state": {"method": "r²SCAN", "program": "dft", "energy_above_hull_meV_per_atom": 37}, "notes_on_the_results": {"notes": ["By their coarse meshes of k-points, the list's energies can be several meV off.", "The polarisation is averaged over about 0.1 eV, and is negative since it favours the minority spin.", "Another structure of this formula, one from Alexandria in space group P4/mmm, lies 33 meV per atom below the crystal.", "This is the lowest state found from 11 collinear starts. The list's distances and energies, per Co, are from rougher runs with fewer k-points, on the structure relaxed from parallel spins. With the two compared states relaxed and with the full k-points, the best other state lies 9.8 meV per Co higher. The list leaves out further states, from +33 up."]}}